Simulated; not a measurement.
{"formula": "CuRhO2", "space_group": "R-3m", "property": "point defect", "of": {"defect": "N on O's site"}, "method": {"name": "r²SCAN supercell at one k-point, searched from several starting structures in PBEsol, relaxed in VASP, given its energies by single points in our DFT code, corrected for its size, and set against HSE06's band edges", "program": "VASP 6.6.1 for the supercells' structures, with our DFT code for their energies, our DFT code for the band edges and the permittivity, and pydefect 0.10.1 for the correction", "known_error": "Twenty-four acceptors' levels were 0.26 eV from measured ones on average, and mostly too deep; formation energies were 0.5 eV off for Schottky and Frenkel pairs, nearly all in halides, and a like calculation of neutral oxygen vacancies was 0.8 eV off. All those tests but the oxygen vacancies' had VASP's energies for the supercells, and not our DFT code's. The cells weren't relaxed again in our DFT code, which would usually change the energies only slightly."}, "notes": ["Charges from +1 to −1 were calculated, in a supercell of 72 atoms whose images lie 9.6 Å apart. There, at one mean-value k-point, away from Γ, VASP relaxed eight defect structures with PBEsol, and then, with r²SCAN, the best at each charge that the defect held. A relaxation stops, often at its first step in the second functional, once it is predicted to gain under 4 meV more in the first or 8 meV in the second, and that gain is counted. One that runs out of steps may have up to 50 meV left. The size correction (after Kumagai and Oba) uses a static permittivity of 9.2 to 12.3 by axis.", "N₂ and O₂ are taken as no richer than at 1000 K and 1 bar, and all else is at 0 K.", "Only the nearest neighbours are listed, so longer bonds may be left out.", "The remaining notes are on the crystal's structure and ground state.", "r²SCAN puts Cu's and Ag's filled d levels too high, so such a compound's gap is typically 0.8 to 1.5 eV too narrow, and can close."], "caution": "Some of these results are doubtful; see the notes after them.", "structure": {"cell": {"a": 3.085, "c": 17.024}, "sites": [["Cu", "3a", 0, 0, 0], ["Rh", "3b", 0, 0, 0.5], ["O", "6c", 0, 0, 0.1072]], "relaxed_in": "r²SCAN", "starting_structure": "a measured one from the Crystallography Open Database"}, "values": {"host_band_gap_eV": 2.25, "stable_charges": null, "transition_levels": [{"charges": "0/-1", "above_valence_band_eV": null, "below_conduction_band_eV": null}], "formation_energy_with_fermi_level_at_valence_band_top_eV": {"0": null, "-1": 3.11}, "formation_energy_with_fermi_level_in_mid_gap_eV": 1.98, "growth_for_these_energies": {"favours_the_defect": "most", "chemical_potentials_from_elements_at_0_K_eV": {"N": -1.03, "O": -1.6}, "in_equilibrium_with": ["elemental Cu", "N₂ gas at 1000 K and 1 bar", "elemental Rh"]}, "unpaired_electrons": {"0": 1, "-1": 0}}, "ground_state": {"method": "r²SCAN", "program": "our DFT code", "energy_above_hull_meV_per_atom": 0, "magnetic_order": "none"}, "notes_on_the_results": {"notes": ["Aligned by the mean electrostatic potential, HSE06's valence-band top lies 0.80 eV below r²SCAN's, and its conduction-band bottom 0.47 eV above r²SCAN's, whose gap is 0.98 eV with the supercell's settings. Unless it is said below, a deep level stays put while those edges move, so its depth changes by that edge's shift.", "The formation energies and levels are from single points in our DFT code with r²SCAN, at the same k-point, on the structures that VASP relaxed: the perfect cell's and the defect's at charges of +1, 0 and −1. The elements' energies are our DFT code's too, as the chemical potentials are. The structures, the spins, the orbitals that decide which states count, the trapped hole's binding and the relaxation that follows a capture are VASP's. So are r²SCAN's own gap and band edges above.", "It isn't clear whether one of its orbitals shifts with a band edge from r²SCAN to HSE06, which leaves its donor level (between 1.66 and 2.25 eV below the conduction-band bottom) unsettled.", "At a charge of −1, it has 1 Cu at 1.81 Å and 3 Rh at 1.99 Å, where O had 1 Cu at 1.83 Å and 3 Rh at 2.05 Å. At a charge of 0, with one unpaired electron and 65% of the atoms' spin on three Rh, one Cu and one N, it has 1 Cu at 1.83 Å and 3 Rh at 1.97 Å, where O had 1 Cu at 1.83 Å and 3 Rh at 2.05 Å.", "The following capture's numbers are only for information, and aren't settled, since the energy of one of its two charges isn't. At a charge of 0 the defect can capture an electron from the conduction-band bottom, which frees 1.19 eV. The atoms then move, by 0.7 amu^½ Å in mass-weighted distance, and give 0.11 eV to phonons, so the emission peaks at 1.07 eV. Of that relaxation, 0.02 eV is the correction for the cell's size, mostly for the ions' polarisation beyond it. The motion and its forces are only those within the cell. By the forces that set off that motion, the phonons' mean energy is 69 meV. That makes the band 0.21 eV wide at half its height in the cold, and 0.23 eV at 300 K. The classical barrier to capture and the Huang–Rhys factor are too sensitive to the small forces that were left on the initial structure to be given. Any error in HSE06's gap passes into these energies. Stiff modes rule the phonons' mean energy, so a Huang–Rhys factor made from it would be a lower bound. In our tests in GaN, this method's emission peaks were 0.15 to 0.9 eV too low.", "This method gives each carrier all of its band edge's move from r²SCAN to HSE06, or none of it, though a carrier may really take a part. Carriers that several atoms near the defect share are given none, which may leave the calculated state too low at a charge of 0. Carriers in a wide orbital are given all of it, which raises the calculated state by 1.6 eV at a charge of +1, and may be too much. So the energy at a charge of +1 or 0 turns on that, and isn't settled. That leaves the list of stable charges and the level (0/−1) unsettled.", "These further numbers aren't settled. At a charge of 0 the search for a trapped hole found one that is bound by 0.52 eV, but only 16% of it lies on its leading atom. The distortion that traps the hole costs 0.13 eV, so that its light would peak at 1.60 eV.", "These numbers aren't settled, and are only for information. The charges that came out stable are 0 and −1. With the Fermi level at the valence-band top, the formation energy came out at 3.06 eV at a charge of +1 and 2.04 eV at 0. Counted from the valence-band top, the runs put the level (0/−1) at 1.06 eV."]}, "run_times": {"this_property": ["Our DFT code, r²SCAN single point (4 atoms, 256 k-points): 4 s on 4 vCPUs (AMD EPYC).", "Our DFT code, HSE06 single point with band energies (4 atoms, 432 k-points, bands at 4 k-points): 44 s on 16 vCPUs (AMD EPYC).", "Our DFT code, r²SCAN single point with band energies (4 atoms, 400 k-points, bands at 4 k-points): 6 s on 4 vCPUs (AMD EPYC).", "Our DFT code, r²SCAN DFPT Γ-point phonons, permittivity and Born charges with their ground state (4 atoms, 500 k-points, further k-points of its own for the field's response): 29 s on 4 vCPUs (Intel Xeon Platinum 8488C).", "pydefect, finite-size charge corrections, 16 runs: 2 to 3 s each on 4 vCPUs (AMD EPYC), summing to 35 s.", "Our DFT code, r²SCAN single point, 4 runs (72 atoms, 1 k-point): from 45 s (charged cell) to 1.7 min (spin-polarised) on 4 vCPUs (Intel Xeon), summing to 4.2 min.", "Its runs, timed or not, include those on the perfect crystal, and any on an element, but not those behind its hull of competing phases."]}}